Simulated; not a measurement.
{"formula": "K2SeCl4", "space_group": "I4/mmm", "property": "spin–orbit splittings at the band edges", "method": {"name": "r²SCAN with spin–orbit coupling", "program": "dft", "known_error": "In our tests on 11 semiconductors with no atom heavier than tellurium, r²SCAN's split-off energies were typically 5% under the measured ones (in Carrier and Wei, arXiv:cond-mat/0403409), while its gaps are usually too narrow, and its spin splittings have had only one test against measurement (Sakano et al., arXiv:1205.3005)."}, "notes": ["The bands, and so the gap, were made self-consistent with spin–orbit coupling, with no atom moved.", "The crystal has an inversion, which with time reversal keeps every level twofold, so no band's spins are split.", "Coordinates of k are in the reciprocal axes of the conventional cell.", "The remaining notes are on the crystal's structure and ground state.", "The gap of a halide in r²SCAN+rVV10 is typically 25 to 35% too narrow, by our tests."], "values": {"r²SCAN_gap_without_the_coupling_eV": 2.42, "r²SCAN_gap_with_the_coupling_eV": 2.42, "valence_top_at": "zone-boundary point k = (0.5, 0.5, 0.5)", "conduction_bottom_at": "near k = (0.52, 0, 0.02)", "valence_spin_splitting_meV": 0, "valence_spin_splitting_coefficient_α_eV_Å": 0, "conduction_spin_splitting_meV": 0, "conduction_spin_splitting_coefficient_α_eV_Å": 0}, "structure": {"cell": {"a": 7.069, "c": 8.042}, "sites": [["K", "4d", 0, 0.5, 0.25], ["Se", "2a", 0, 0, 0], ["Cl", "8h", 0.2457, 0.2457, 0]], "relaxed_in": "r²SCAN+rVV10", "starting_structure": "a calculated one from the Alexandria database"}, "ground_state": {"method": "r²SCAN+rVV10", "program": "dft", "energy_above_hull_meV_per_atom": 35, "magnetic_order": "none"}, "notes_on_the_results": {"notes": ["Without the coupling, neither edge is a threefold level that lies clear of the other bands, so no split-off energy is given."]}, "run_times": {"this_property": ["r²SCAN single point, 2 runs (7 atoms): 4 s (75 k-points) and 8 s (192 k-points) on 4 vCPUs (Intel Xeon 6975P-C).", "r²SCAN single point with band energies, 2 runs (7 atoms, 75 k-points): 7 s (bands at 61 k-points) and 8 s (bands at 28 k-points) on 4 vCPUs (Intel Xeon 6975P-C).", "r²SCAN+SOC single point with band energies (7 atoms, 75 k-points, with a search for the band edges over many further k-points): 13 s on 16 vCPUs (Intel Xeon).", "Together these used 5.3 vCPU-minutes."]}}